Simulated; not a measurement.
{"conductor": "Cu (fcc)", "boundary": "Σ7 (111) twist boundary", "disorientation_deg": 38.2, "guest": "Ta", "series": ["The resistance that guests add to the Σ7 (111) twist boundary of Cu (fcc)", "The resistance that Ta adds to conductors' grain boundaries"], "method": "Landauer transmission at zero bias between two semi-infinite perfect crystals, from plane-wave PAW DFT in our DFT code, in r²SCAN, PBEsol and LAK (the meta-GGA of Lebeda, Aschebrock and Kümmel), all on one structure. The junction's potential comes from a slab of 161 atoms, with about 15 Å or more of each crystal, k-points that span 38 Å or more, a Gaussian smearing of 0.1 eV and no search for lower electronic states. Each crystal's potential comes from a bulk run of its own. The plane waves fade out smoothly around 450 eV in r²SCAN, 360 eV in PBEsol and 570 eV in LAK. The conductance per area, G, is averaged over the electrons' energies at 300 K, with the atoms at rest, and is summed over 348 inequivalent k-points in r²SCAN, which the program refined. With G₁ and G₂ the perfect crystals' ballistic conductances, the specific resistance is 1/G − (1/G₁ + 1/G₂)/2, a formula that takes the arriving electrons' directions to be randomised. 1 fΩ m² is 10⁻¹⁵ Ω m². Those sizes and methods are of the cell with 2.58 guests per nm². The clean boundary has the same cutoffs, in its own repeat.", "structure_found_by": "The clean boundary is flat, ordered and at 0 K. 3,445 trials on interatomic potentials, ranked by the learned potential PET-MAD, proposed its forms. r²SCAN relaxed the best in a periodic bicrystal, whose boundaries are about 14 Å apart, and this is the lowest that ended soundly, or the simplest that ties with it. It was then set between two perfect crystals at r²SCAN's lattice, which were held at the offset of that bicrystal's grains, and r²SCAN relaxed the 19 Å between them again, in a slab with about 7 Å or more of each. At 0.86 guests per nm², a learned potential proposed the guest's sites, r²SCAN relaxed 16 of them, and the lowest sound one was taken. Each denser cell starts from that site in a smaller repeat, with no new search, so it needn't be the lowest form at its coverage, and whether it would form wasn't calculated. Every cell was relaxed as a bicrystal with guests at one of its two boundaries, whose grains could part and slide, and then between perfect crystals as the clean one was. The guests are an ordered array, and not a random one. The dilute guest had no moment over 0.1 μB, so no cell has spin.", "tests": "On 15 ordered grain boundaries in 11 conductors, 25 Å of each crystal in the slab changed the resistance by at most 0.5%. Relaxing a region about 10 Å thicker around each of those boundaries changed its resistance by at most 2%. As a second code, SIESTA with TBtrans repeated 200 of our smaller ordered boundaries in PBEsol, on the same structures and by the same formula. Of those, 95 had a guest, and 183 were drawn at random. It gave no result on 2 more. Our DFT code's whole resistance differed from SIESTA's by a median 1.3%, and by at most 20%. In seven null tests, in which the guest was the host's own atom in a shaken supercell, the resistance came within 1.5% of the clean boundary's, and our margin for a real change is twice that. Without the refined run, what the guests add in the main method moved by a median 0.2% of the clean boundary's resistance, and by at most 3%, in 51 cells of 19 cases. A null test at copper's coherent twin was then 3.6% off, so without that run the margin is 7% at a boundary that reflects under a tenth.", "lab_check": "We found no usable measurement of what a known amount of an impurity adds to a boundary's resistance. On elemental metals' clean boundaries this method missed its lab check, as in earlier studies, since real polycrystals resisted up to several times as much.", "the_dilute_site": {"about": "In r²SCAN, PBEsol and RPBE, on r²SCAN's structures, scaled to each method's lattice, at a fixed length and at 0 K. A negative energy favours the boundary over the guest's lowest site in the bulk. In 20 tests, twice the area moved such an energy by about 0.04 eV on average (3 to 6% of the mean size), and by 0.2 eV at most. The lab check above isn't of these energies.", "sort": "in place of Cu", "distance_from_the_boundary's_plane_A": 0.93, "segregation_energy_eV": {"r²SCAN": -0.34, "PBEsol": -0.32, "RPBE": -0.23}}, "by_coverage": [{"guests_per_nm2": 0.86, "guests'_spacing_along_their_rows_and_between_those_A": [11.6, 10.0], "doubts": ["Some of these results are doubtful; see the notes after them."], "results": {"r²SCAN": {"specific_resistance_fOhm_m2": 0.22, "conductance_per_fOhm_m2": 0.8966, "perfect_crystal's_ballistic_conductance_per_fOhm_m2": 1.12, "percent_of_channels_reflected": 19.7, "percent_that_must_reflect_for_want_of_a_channel_at_the_same_wavevector_of_this_cell": 1.0, "program's_estimate_of_the_k_sum's_error_in_the_conductance_percent": 0.6}, "PBEsol": {"specific_resistance_fOhm_m2": 0.221, "conductance_per_fOhm_m2": 0.895, "perfect_crystal's_ballistic_conductance_per_fOhm_m2": 1.12, "percent_of_channels_reflected": 19.8, "percent_that_must_reflect_for_want_of_a_channel_at_the_same_wavevector_of_this_cell": 1.0, "program's_estimate_of_the_k_sum's_error_in_the_conductance_percent": 0.6}, "LAK": {"specific_resistance_fOhm_m2": 0.22, "conductance_per_fOhm_m2": 0.8961, "perfect_crystal's_ballistic_conductance_per_fOhm_m2": 1.12, "percent_of_channels_reflected": 19.7, "percent_that_must_reflect_for_want_of_a_channel_at_the_same_wavevector_of_this_cell": 1.0, "program's_estimate_of_the_k_sum's_error_in_the_conductance_percent": 0.7}}, "clean_boundary's_specific_resistance_fOhm_m2": {"r²SCAN": 0.104, "PBEsol": 0.106, "LAK": 0.105}, "added_resistance_fOhm_m2": {"r²SCAN": 0.116, "PBEsol": 0.115, "LAK": 0.115}, "added_as_percent_of_the_clean": {"r²SCAN": 112, "PBEsol": 109, "LAK": 110}, "agreement": "All 3 methods with a value have it raise the resistance, by 109% to 112%.", "in_r²SCAN": {"guest's_neighbours_within_1.25_times_its_shortest_bonds_A": {"Cu": [2.52, 2.55, 2.57, 2.57, 2.59, 2.61, 2.62, 2.64, 2.64, 2.64, 2.64, 2.88, 3.15]}, "widening_over_the_clean_boundary_A": 0.03, "grains'_slide_from_the_start_A": 1.08, "largest_change_in_a_distance_under_3.5_A_from_the_start_A": 0.93, "guest's_Bader_charge_e": 1.17}, "notes_on_the_results": {"doubts": ["From its start at the searched site the grains slid by 1.1 Å, and neighbours' distances changed by up to 0.9 Å. So the boundary has changed its form, and the added resistance includes that.", "In r²SCAN and PBEsol and LAK this cell or the clean one lacks the second, refined self-consistent run, so their difference is less sure."]}}, {"guests_per_nm2": 2.58, "guests'_spacing_along_their_rows_and_between_those_A": [6.7, 5.8], "doubts": ["Some of these results are doubtful; see the notes after them."], "results": {"r²SCAN": {"specific_resistance_fOhm_m2": 0.458, "conductance_per_fOhm_m2": 0.7381, "perfect_crystal's_ballistic_conductance_per_fOhm_m2": 1.11, "percent_of_channels_reflected": 33.8, "percent_that_must_reflect_for_want_of_a_channel_at_the_same_wavevector_of_this_cell": 4.0, "program's_estimate_of_the_k_sum's_error_in_the_conductance_percent": 0.6}, "PBEsol": {"specific_resistance_fOhm_m2": 0.459, "conductance_per_fOhm_m2": 0.7369, "perfect_crystal's_ballistic_conductance_per_fOhm_m2": 1.11, "percent_of_channels_reflected": 33.8, "percent_that_must_reflect_for_want_of_a_channel_at_the_same_wavevector_of_this_cell": 4.0, "program's_estimate_of_the_k_sum's_error_in_the_conductance_percent": 0.6}, "LAK": {"specific_resistance_fOhm_m2": 0.463, "conductance_per_fOhm_m2": 0.7347, "perfect_crystal's_ballistic_conductance_per_fOhm_m2": 1.11, "percent_of_channels_reflected": 34.1, "percent_that_must_reflect_for_want_of_a_channel_at_the_same_wavevector_of_this_cell": 4.0, "program's_estimate_of_the_k_sum's_error_in_the_conductance_percent": 0.7}}, "clean_boundary's_specific_resistance_fOhm_m2": {"r²SCAN": 0.104, "PBEsol": 0.106, "LAK": 0.105}, "added_resistance_fOhm_m2": {"r²SCAN": 0.354, "PBEsol": 0.353, "LAK": 0.359}, "added_as_percent_of_the_clean": {"r²SCAN": 341, "PBEsol": 333, "LAK": 343}, "agreement": "All 3 methods with a value have it raise the resistance, by 333% to 343%.", "in_r²SCAN": {"guest's_neighbours_within_1.25_times_its_shortest_bonds_A": {"Cu": [2.42, 2.58, 2.59, 2.59, 2.59, 2.59, 2.59, 2.69, 2.69, 2.7]}, "widening_over_the_clean_boundary_A": 0.1, "grains'_slide_from_the_start_A": 0.44, "largest_change_in_a_distance_under_3.5_A_from_the_start_A": 2.03, "guest's_Bader_charge_e": 1.25}, "notes_on_the_results": {"doubts": ["From its start at the searched site the grains slid by 0.4 Å, and neighbours' distances changed by up to 2.0 Å. So the boundary has changed its form, and the added resistance includes that.", "In r²SCAN and PBEsol and LAK this cell or the clean one lacks the second, refined self-consistent run, so their difference is less sure."]}}], "the_boundary": {"about": "In r²SCAN, for the clean boundary in the periodic bicrystal. A bond joins atoms within 3.05 Å. An atom is disturbed if its neighbours lie, as a root mean square, over a tenth of the shortest bond from their places in either grain.", "lattice_constants_A": [3.576, 3.576, 3.576], "energy_J_m2": 0.41, "excess_volume_A3_per_A2": 0.11, "repeat's_area_A2": 38.8, "the_boundary's_plane_is": "no mirror or glide plane", "disturbed_atoms_per_nm2": 36.1, "net_bonds_missing_per_nm2": 5.2, "shortest_distances_A": {"bicrystal": {"Cu–Cu": 2.35}, "bulk": {"Cu–Cu": 2.53}}}, "structure_at_2.58_guests_per_nm2": {"guest's_place_among_the_atoms_between_counted_from_0": 34, "repeat_in_the_plane_A": [[6.6894, 0.0, 0.0], [3.3447, 5.7932, 0.0]], "lower_crystal": {"fills_the_heights_below_A": 3.16, "vectors_A": [[0.4778, -2.4828, 0.0], [2.3891, -0.8276, 0.0], [0.9556, -1.1035, 2.0644]], "atoms_A": [["Cu", 5.117, 5.191, 6.257]]}, "atoms_between_A": [["Cu", 0.819, 0.501, 4.191], ["Cu", 6.549, 5.465, 4.191], ["Cu", 8.939, 4.64, 4.194], ["Cu", 4.638, 3.814, 4.191], ["Cu", 7.028, 2.983, 4.194], ["Cu", 2.729, 2.157, 4.194], ["Cu", 5.117, 1.329, 4.195], ["Cu", 3.683, 1.049, 6.255], ["Cu", 5.591, 2.711, 6.255], ["Cu", 6.076, 0.227, 6.255], ["Cu", 5.117, 5.191, 6.261], ["Cu", 1.296, 1.879, 6.259], ["Cu", 3.206, 3.537, 6.259], ["Cu", 7.504, 4.362, 6.259], ["Cu", 6.548, 1.61, 8.319], ["Cu", 4.157, 2.427, 8.319], ["Cu", 7.99, 5.741, 8.319], ["Cu", 8.461, 3.259, 8.325], ["Cu", 3.686, 4.916, 8.326], ["Cu", 2.25, 0.773, 8.326], ["Cu", 6.07, 4.088, 8.326], ["Cu", 5.116, 1.328, 10.381], ["Cu", 8.952, 4.63, 10.384], ["Cu", 2.714, 2.146, 10.385], ["Cu", 7.027, 2.999, 10.385], ["Cu", 0.809, 0.502, 10.405], ["Cu", 4.64, 3.803, 10.405], ["Cu", 6.556, 5.471, 10.406], ["Cu", 3.207, 3.452, 12.468], ["Cu", 1.22, 1.92, 12.47], ["Cu", 6.006, 0.183, 12.47], ["Cu", 7.576, 4.402, 12.473], ["Cu", 5.658, 2.669, 12.473], ["Cu", 3.683, 1.128, 12.476], ["Ta", 5.118, 5.191, 12.665], ["Cu", 6.961, 3.504, 14.641], ["Cu", 2.722, 4.392, 14.643], ["Cu", 2.269, 1.82, 14.646], ["Cu", 4.571, 2.71, 14.654], ["Cu", 4.146, 0.149, 14.658], ["Cu", 6.581, 1.065, 14.659], ["Cu", 5.095, 5.165, 15.085], ["Cu", 8.442, 3.238, 16.721], ["Cu", 6.03, 2.428, 16.748], ["Cu", 8.947, 5.732, 16.75], ["Cu", 3.662, 1.554, 16.75], ["Cu", 6.597, 4.876, 16.872], ["Cu", 1.258, 0.82, 16.873], ["Cu", 4.093, 4.015, 16.873], ["Cu", 5.098, 1.306, 18.836], ["Cu", 7.996, 4.616, 18.869], ["Cu", 7.47, 2.161, 18.869], ["Cu", 3.17, 2.933, 18.87], ["Cu", 5.572, 3.787, 18.875], ["Cu", 2.712, 0.476, 18.876], ["Cu", 3.665, 5.448, 18.876], ["Cu", 5.097, 5.167, 20.938], ["Cu", 4.144, 0.204, 20.926], ["Cu", 6.527, 1.031, 20.926], ["Cu", 2.224, 1.854, 20.935], ["Cu", 4.619, 2.681, 20.926], ["Cu", 7.009, 3.519, 20.934], ["Cu", 2.714, 4.336, 20.934]], "upper_crystal": {"fills_the_heights_above_A": 21.964, "vectors_A": [[1.9113, -1.6552, 0.0], [2.3891, 0.8276, 0.0], [1.4334, -0.2759, 2.0644]], "atoms_A": [["Cu", 3.663, 5.443, 18.868]]}}, "run_times": ["r²SCAN relaxation between two leads, in our DFT code (105 atoms): 12 s on one H200.", "r²SCAN relaxation of a bicrystal and its third vector, in our DFT code, 2 runs (91 to 273 atoms): 26 to 38 s each on one H100.", "r²SCAN relaxation of a bicrystal and its third vector, in our DFT code, 2 runs (91 to 273 atoms): 132 to 540 s each on 32 vCPUs (Intel Xeon).", "r²SCAN relaxation between two leads, in our DFT code, 2 runs (105 to 315 atoms): 17 to 35 s each on one H100.", "r²SCAN transmission in our DFT code, 2 runs (161 to 483 atoms): 295 to 809 s each on one H100.", "PBEsol transmission in our DFT code, 2 runs (161 to 483 atoms): 278 to 574 s each on one H100.", "LAK transmission in our DFT code, 2 runs (161 to 483 atoms): 260 to 1,887 s each on one H100.", "r²SCAN transmission in our DFT code (161 atoms): 1,426 s on 32 vCPUs (AMD EPYC 9755).", "PBEsol transmission in our DFT code (161 atoms): 748 s on 32 vCPUs (AMD EPYC).", "LAK transmission in our DFT code (161 atoms): 1,637 s on 32 vCPUs (Intel Xeon)."]}